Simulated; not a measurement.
{"formula": "La6Ir4Ag", "space_group": "Cmcm", "property": "Bader charges", "method": {"name": "r²SCAN, with Bader's analysis of the density", "program": "our DFT code", "known_error": "In our tests on over 100 crystals, our DFT code's and VASP's mean charges of an element differed by 0.01 e in the median, and by about 0.3 e at most, in perchlorates, where our DFT code's match a calculation with all the electrons."}, "notes": ["Sites are numbered by element in the order of the structure's list, and are given only where an element's atoms differ by 0.05 e or more.", "A Bader charge is not an oxidation state: in a salt it's usually smaller, and in an alloy it also counts how the atoms share the space.", "Our own script averages the atoms' charges, and gives any maximum of the density on a bond between two like atoms of a non-metal or metalloid to those atoms.", "Electrons between the atoms, as in an electride, count as an atom's unless the density has a maximum there.", "The values leave out spin–orbit coupling."], "structure": {"cell": {"a": 4.229, "b": 13.946, "c": 21.217}, "sites": [["La", "4a", 0, 0, 0], ["La", "4c", 0, 0.171, 0.25], ["La", "8f", 0, 0.2674, 0.5824], ["La", "8f", 0, 0.4648, 0.1539], ["Ir", "8f", 0, 0.0997, 0.1308], ["Ir", "8f", 0, 0.3641, 0.044], ["Ag", "4c", 0, 0.847, 0.25]], "relaxed_in": "r²SCAN", "starting_structure": "a calculated one from the Alexandria database"}, "values": {"mean_charges_e": {"La": 1.35, "Ir": -1.73, "Ag": -1.23}, "charges_of_unlike_sites_e": {"La1": 1.46, "La2": 1.24, "La3": 1.43, "La4": 1.28, "Ir1": -1.76, "Ir2": -1.69}, "mean_basin_volumes_Å3": {"La": 24.3, "Ir": 32.2, "Ag": 37.8}}, "ground_state": {"method": "r²SCAN", "program": "our DFT code", "energy_above_hull_meV_per_atom": 45, "magnetic_order": "none"}, "run_times": {"this_property": ["Our DFT code, r²SCAN single point with Bader charges (22 atoms, 160 k-points): 74 s on 16 vCPUs (Intel Xeon)."]}}